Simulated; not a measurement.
{"formula": "LiMnPuO6", "space_group": "P-31c", "property": "Bader charges", "method": {"name": "r²SCAN+U (U = 1.7 eV on Mn and 1 eV on Pu), with Bader's analysis of the density", "program": "our DFT code", "known_error": "In our tests on over 100 crystals, our DFT code's and VASP's mean charges of an element differed by 0.01 e in the median, and by about 0.3 e at most, in perchlorates, where our DFT code's match a calculation with all the electrons."}, "notes": ["A Bader charge is not an oxidation state: in a salt it's usually smaller, and in an alloy it also counts how the atoms share the space.", "Our own script averages the atoms' charges, and gives any maximum of the density on a bond between two like atoms of a non-metal or metalloid to those atoms.", "The values leave out spin–orbit coupling.", "The remaining notes are on the crystal's structure and ground state.", "In our tests on oxides, the gap in r²SCAN with a U missed measured ones by 0.5 eV on average, and was about as often too wide as too narrow.", "With spin–orbit coupling a gap in r²SCAN+U is usually too narrow, so it needn't be nearer the real one than the gap without.", "r²SCAN+U can choose the wrong magnetic order, or give one to a crystal that really has none."], "caution": "The crystal's structure or ground state is in some doubt; see the notes after the results.", "structure": {"cell": {"a": 5.132, "c": 9.169}, "sites": [["Li", "2b", 0, 0, 0], ["Mn", "2c", "1/3", "2/3", 0.25], ["Pu", "2d", "2/3", "1/3", 0.25], ["O", "12i", 0.0149, 0.3643, 0.1376]], "relaxed_in": "r²SCAN+U (U = 1.7 eV on Mn and 1 eV on Pu)", "starting_structure": "a calculated one from the Alexandria database"}, "values": {"mean_charges_e": {"Li": 0.93, "Mn": 1.98, "Pu": 2.74, "O": -0.94}, "mean_basin_volumes_Å3": {"Li": 3.5, "Mn": 6.7, "Pu": 13.2, "O": 13.5}}, "ground_state": {"method": "r²SCAN+U", "program": "our DFT code", "energy_above_hull_meV_per_atom": 206, "magnetic_order": "ferromagnetic"}, "notes_on_the_results": {"notes": ["The remaining notes are on the crystal's structure and ground state.", "The ground state's moments on plutonium are the spins alone, without the orbital moments that spin–orbit coupling brings. The real moments on plutonium, and their order, may be quite different, or they may vanish."]}, "run_times": {"this_property": ["Our DFT code, r²SCAN+U single point with Bader charges (18 atoms, 256 k-points, spin-polarised): 67 s on 16 vCPUs (Intel Xeon)."]}}